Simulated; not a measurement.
{"formula": "LaTm3S6", "space_group": "P2_1/m", "property": "band gap under pressure", "method": {"name": "r²SCAN, from cells of slightly less and more volume with the shape and atoms relaxed, at 0 K", "program": "our DFT code", "known_error": "In our tests of r²SCAN on nine mostly stiff crystals without moments, the gap's dE/d ln V was on average 1.0 eV from the measured one and its dE/dP 7 meV per GPa, though a soft crystal's error per GPa can be many times that; none of those tests used our PAW files with 4f in the core."}, "notes": ["With 4f held in the core, the band edges are those of the other electrons, and the real crystal may have a 4f level between them.", "The remaining notes are on the crystal's structure and ground state.", "Tm is calculated as trivalent, with its 4f electrons held in the core, so their moment and levels are left out. Its PAW file is pslibrary's, regenerated with an added f projector that was set by agreement with VASP.", "Tm's empty 4f level may really lie below the conduction band, and narrow the gap.", "The gap in r²SCAN is typically 20 to 30% too narrow, by our tests."], "structure": {"cell": {"a": 10.996, "b": 3.967, "c": 11.255, "beta": 108.93}, "sites": [["La", "2e", 0.0519, 0.25, 0.1965], ["Tm", "2e", 0.1614, 0.25, 0.5885], ["Tm", "2e", 0.4464, 0.25, 0.3338], ["Tm", "2e", 0.6783, 0.25, 0.0009], ["S", "2e", 0.1227, 0.25, 0.9635], ["S", "2e", 0.3921, 0.25, 0.5556], ["S", "2e", 0.478, 0.25, 0.1111], ["S", "2e", 0.7276, 0.25, 0.7693], ["S", "2e", 0.8003, 0.25, 0.2514], ["S", "2e", 0.918, 0.25, 0.5902]], "relaxed_in": "r²SCAN", "starting_structure": "a calculated one from the Materials Project"}, "values": {"gap_slope_with_pressure_meV_per_GPa": -36.7, "gap_slope_with_log_volume_eV": 2.9, "least_direct_gap_slope_with_log_volume_eV": 2.9, "hydrostatic_bulk_modulus_GPa": 79.1}, "ground_state": {"method": "r²SCAN", "program": "our DFT code", "energy_above_hull_meV_per_atom": 0, "band_gap_eV": 1.36, "magnetic_order_without_4f_moments": "none"}, "notes_on_the_results": {"notes": ["With 2% less and more volume (steps of 0.02 in ln V), and the shape and atoms relaxed, the pressure changes by +1.65 and −1.51 GPa, which is a bulk modulus of 79.1 GPa. Each 1% of volume changes a by 0.38%, b by 0.35% and c by 0.26%, and the angles too.", "The r²SCAN gap changes by −59 meV when squeezed and by +57 meV when stretched, so dE/d ln V is 2.90 eV and dE/dP is −36.7 meV per GPa.", "The gap stays direct, so the least direct gap has nearly the same slope."]}, "run_times": {"this_property": ["Our DFT code, r²SCAN relaxation in a fixed cell, 7 runs (20 atoms, 90 k-points): from 22 s (3 steps) to 45 s (5 steps) on 16 vCPUs (AMD EPYC), summing to 3.8 min.", "Our DFT code, r²SCAN single point with band energies, 3 runs (20 atoms, bands at 32 k-points): from 12 s to 16 s (both of those: 24 k-points) on 16 vCPUs (AMD EPYC), summing to 41 s.", "Together these used 72 vCPU-minutes."]}}